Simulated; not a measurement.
{"fragment": "RuH(PF3)", "formula": "RuPHF3", "face": "RuAl(110)", "about": "Part of a network of reactions for the thermal atomic layer deposition of RuAl on itself. The slab was cut from the crystal at rev-vdW-DF2's lattice (a = 2.993 Å), and is 6.3 Å thick, with its lowest 50% of atoms held and Al and Ru outermost. In rev-vdW-DF2 its surface energy is 42% above that of the lowest face that was tried, (100), at chemical potentials midway between those of the film's equilibria with its two neighbouring solids. In rev-vdW-DF2's tests of this slab with Cl, CO and an adatom, a finer k-mesh than the energies' moved an energy of adsorption by up to 0.007 eV (0.4%), a wider cell (where the site was the same) by 0.01 eV (0.6%), and more held layers by 0.05 eV (2.7%), where the percentages are of those energies' mean size. The clean slab has no moment in rev-vdW-DF2, but r²SCAN+rVV10 has a magnetic state that is 1 meV an atom lower, which isn't used.", "method": "Plane-wave PAW DFT. rev-vdW-DF2 made the structures and vibrations, from starts that learned potentials proposed, and r²SCAN+rVV10, optB88-vdW and RPBE are single points on those structures. optB88-vdW is close kin to rev-vdW-DF2, so their agreement shows little, and RPBE has no dispersion, so it binds large fragments too weakly. A star marks what is adsorbed. Each fragment is alone in its cell on a clean face, where a film that grows is crowded and rough. Energies are electronic, with no zero-point energy unless they say so. The slab is Al32Ru32, with its lowest 32 atoms held, in a cell of 1.01 nm² by 25 Å, with a dipole correction. Its k-mesh is 2×2 shifted for structures and 3×3 for energies, which are extrapolated from a Gaussian smearing of 0.2 eV. Each energy had a search for lower electronic states. rev-vdW-DF2's also tested for a magnet, and the other methods have spin only where it found one. Free molecules and solids were relaxed in rev-vdW-DF2 too, in cells and meshes of their own, and each method has one cutoff for them and the slab. Atoms count as bonded within 1.22 times the sum of their covalent radii plus 0.1 Å, and hollows of different stacking aren't told apart. Wavenumbers are with the slab held still, so by the reduced mass the stretch of a bond to one of its atoms is too low, by up to about half where that atom is much the lighter.", "search": "The learned potential PET-MAD relaxed 112 starts, which were made by docking it at random sites. It then tried 96 changes to the lowest. Another learned potential relaxed 144 more starts. DFT relaxed 6 of the proposed structures. Its state came from none of those searches' starts, but from a second search or a saddle's descent.", "known_errors": ["Against 9 binding energies of H, O and small molecules on Ru, Rh and Ir, derived from measurements, the mean absolute error was 0.33 eV (29% of the mean size) in rev-vdW-DF2, 0.49 (43%) in r²SCAN+rVV10, 0.33 (29%) in optB88-vdW and 0.29 (25%) in RPBE. In rev-vdW-DF2, all of them were too strong. RPBE's error is mostly that of NH₃ and two alkanes, which it binds too weakly or not at all. In rev-vdW-DF2, 7 differences between them of over 0.2 eV (0.61 on average) were 25% off, and 100% had the right sign. So rev-vdW-DF2 missed our pass mark (0.2 eV and 25%, with differences under 50% off and 85% right in sign). Trends between faces are barely tested. No measured case had a halogen, a precursor or a large ligand, or was on Mo or a compound.", "In all 26 whole reactions that were checked against tabulated enthalpies (of metal halides, carbonyls and RuO₄), all four methods put the way from the gaseous precursor to the film too far uphill, by a mean 1.6 to 1.9 eV a molecule (47% to 57% of the mean size). Their spread doesn't show this error, and how it's shared among the steps is unknown.", "A random 75 early fragments were searched again, about three times as hard and from another seed. In rev-vdW-DF2 that found a state over 0.1 eV lower (3% of a mean formation energy) in 6 of them, by at most 0.8 eV. The larger ones among them had had about 50 to 65 starts on PET-MAD, where later ones have 112."], "first_starts_that_became_something_else_on_PET-MAD": {"RuH(PF2)* + F*": 19, "RuH(PF)* + 2 F*": 10, "Ru(PF3)* + H*": 6, "RuH(PF2)F*": 2, "others": 2}, "formation_energy_eV": {"reaction": "Ru(solid) + 3 HF(g) + PH3(g) → RuH(PF3)* + 2.5 H2(g)", "rev-vdW-DF2": -2.28, "r²SCAN+rVV10": -2.76, "optB88-vdW": -2.44, "RPBE": -1.32, "range": "1.44 eV, 65% of their mean size (0.48 eV without RPBE)", "signs": "agree"}, "in_rev-vdW-DF2": {"bonded": "Ru to 1 Al and 2 Ru; P to 1 Ru; H to 1 Ru", "bonds_to_the_slab_Å": {"Ru1–Ru(s)": [2.31, 2.57], "Ru1–Al(s)": [2.44], "P3–Ru(s)": [2.15], "H6–Ru(s)": [1.81]}, "own_bonds_Å": {"F2–P3": 1.59, "Ru1–F4": 2.27, "P3–F4": 1.72, "P3–F5": 1.59, "Ru1–H6": 1.72}, "bader_charge_e": -0.67, "bader_charges_e": {"Ru1": -0.19, "F2": -0.8, "P3": 2.11, "F4": -0.78, "F5": -0.8, "H6": -0.22}, "work_function_eV": {"clean": 4.91, "with_it": 4.96}, "d_band_centre_of_the_bonded_atoms_when_clean_eV": -0.83, "largest_move_of_a_slab_atom_Å": 0.2, "wavenumbers_cm-1": "33 60 78 117 132 200 203 209 224 306 330 352 463 512 786 803 1113 1428", "poses_and_their_eV_above_it_on_the_structures_mesh": [["Ru to 1 Al and 2 Ru; P to 1 Ru; H to 1 Ru", 0.0], ["Ru to 2 Al and 2 Ru; H to 1 Ru", 0.43], ["Ru to 2 Al and 2 Ru; P to 1 Ru; H to 1 Ru", 0.53], ["Ru to 2 Al and 2 Ru", 0.57], ["Ru to 2 Al and 2 Ru; P to 1 Ru; H to 1 Ru", 0.57], ["Ru to 2 Al and 2 Ru; P to 1 Ru; H to 1 Ru", 0.6]], "structure_Å": "Ru1 0.00 0.00 1.83; F2 4.35 -0.10 3.23; P3 3.35 -0.84 2.25; F4 2.00 0.00 2.90; F5 3.08 -2.10 3.20; H6 -1.65 -0.48 1.80; Al(s) 1.11 -1.15 -0.02; Ru(s) -1.59 -0.95 0.05; Ru(s) 0.14 1.46 0.04; Ru(s) 3.65 -1.01 0.13"}, "notes_on_the_results": {"doubts": ["It has a ligand that touches its Ru only by another atom than the usual P, which is 3.48 Å away."]}, "run_times": ["a search for a fragment's poses with the learned potential PET-MAD (70 atoms): 507 s on 16 vCPUs (AMD EPYC).", "relaxations with a learned potential, and not DFT (70 atoms): 34 s on one shared H100.", "rev-vdW-DF2 relaxation of a slab, 7 runs (64 to 70 atoms): 22 to 545 s each on 16 vCPUs (AMD EPYC, Intel Xeon).", "rev-vdW-DF2 single point on a slab, with a search for lower electronic states, 3 runs (64 to 70 atoms): 15 to 615 s each on 16 vCPUs (AMD EPYC, Intel Xeon).", "r²SCAN+rVV10 single point on a slab, with a search for lower electronic states, 2 runs (64 to 70 atoms): 134 to 202 s each on 16 vCPUs (AMD EPYC, Intel Xeon).", "optB88-vdW single point on a slab, with a search for lower electronic states, 2 runs (64 to 70 atoms): 29 to 46 s each on 16 vCPUs (AMD EPYC, Intel Xeon).", "RPBE single point on a slab, with a search for lower electronic states, 2 runs (64 to 70 atoms): 24 to 88 s each on 16 vCPUs (AMD EPYC, Intel Xeon).", "rev-vdW-DF2 force constants of an adsorbate by finite differences in the DFT code (70 atoms): 467 s on 16 vCPUs (AMD EPYC)."]}